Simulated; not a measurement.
{"formula": "C10H9BrO3", "space_group": "P2_1", "property": "relaxed structure and formation energy", "method": {"name": "r²SCAN+rVV10", "program": "dft", "known_error": "On molecular and organic crystals with hydrogen in our tests, none with a Hubbard U, it put 14 formation energies 0.1 eV per atom below their measured enthalpies, and made volumes 5% too small, on average. Its competing phases and elements may have used any of our builds. Put on one zero, their energies agreed within 0.13 meV per atom in nine of ten, but about one magnetic run in fifty ended in another state."}, "notes": ["The hull is built from a list of measured and predicted phases of these elements, in the same method. Most of those were relaxed by a learned potential and then loosely by DFT, which in a few left the potential's cell as it was.", "The formation energy leaves out zero-point energy, which matters with so much hydrogen.", "The cohesive energy is relative to free atoms, and not to free molecules.", "An organic compound can lie far above the hull and still keep, since its bonds change only over high barriers.", "The groups are judged by their atoms' distances, and leave out bonds to metals.", "A label such as C1 counts that element's sites, in the structure's order.", "The formation energy is relative to graphite, H₂ molecules, O₂ molecules and solid Br₂.", "Our list of phases has no other structure of this formula, so none was compared.", "In a crystal of molecules, the gap in r²SCAN+rVV10 was typically 35 to 45% narrower than by G₀W₀ in our tests."], "values": {"formation_energy_eV_per_atom": -0.215, "energy_above_hull_meV_per_atom": 280, "cohesive_energy_eV_per_atom": 4.92, "band_gap_eV": 3.61, "gap_is_direct": false, "least_direct_gap_eV": 3.71, "density_g_per_cm3": 1.78, "volume_Å3_per_atom": 10.42, "magnetic_order": "none", "covalent_groups_of_non_metals_per_formula_unit": {"C10H9BrO3": 1}, "dimensions_of_bonding": 0, "is_polar": true, "nearest_neighbours_Å": {"C–H": 1.08, "C–O": 1.2, "C–C": 1.38, "C–Br": 1.9}, "neighbours": {"C1": "3 H (2 at 1.09 and 1 at 1.10 Å) and 1 O at 1.42 Å", "C2": "2 O at 1.20 and 1.36 Å (127° apart) and 1 C at 1.52 Å", "C3, C8 and C10": "1 H at 1.08 Å and 2 C at 1.38 to 1.40 Å (C–C–C 119 to 120°)", "C4": "1 H at 1.09 Å and 3 C (1 at 1.50, 1 at 1.52 and 1 at 1.54 Å)", "C5": "1 O at 1.36 Å and 2 C at 1.39 Å", "C6": "3 C (1 at 1.39, 1 at 1.40 and 1 at 1.50 Å)", "C7": "2 H at 1.09 Å (113° apart), 1 O at 1.49 Å and 1 C at 1.54 Å (O–C–C 89°)", "C9": "2 C at 1.39 Å (121° apart) and 1 Br at 1.90 Å", "H1, H2, H3, H4, H5, H6, H7, H8 and H9": "1 C at 1.08 to 1.10 Å", "O1": "1 C at 1.20 Å", "O2": "2 C at 1.36 and 1.49 Å (91° apart)", "O3": "2 C at 1.36 and 1.42 Å (117° apart)", "Br": "1 C at 1.90 Å"}, "lowest_mixture_of_other_formulas": [{"formula": "(H3O)Br·2H2O", "space_group": "Cc", "share_of_atoms": 0.478, "formation_energy_eV_per_atom": -0.978, "structure_is_from": "the Materials Project"}, {"formula": "C", "share_of_atoms": 0.413}, {"formula": "CH4", "space_group": "I-43m", "share_of_atoms": 0.109, "formation_energy_eV_per_atom": -0.258, "structure_is_from": "the Materials Project"}], "energy_above_that_mixture_meV_per_atom": 280}, "measured": ["Measured at 173 K: a = 6.208 Å, b = 5.338 Å, c = 15.239 Å and β = 95.72° (Fu et al., Organic letters, 2014; COD 1516154). The relaxed volume is 4.7% smaller. In the measured cell, the relaxed fractional coordinates put every atom but H within 0.29 Å of its measured place, and every H within 0.36 Å. A measured place of H is often rough, above all where it was found with X-rays, which hardly see H and put it too near the atom that it is bonded to.", "Measured: volume 10.93 Å³/atom (173 K, diffraction)."], "structure": {"cell": {"a": 6.218, "b": 5.206, "c": 14.832, "beta": 93.74}, "sites": [["C", "2a", 0.0008, 0.0128, 0.4006], ["C", "2a", 0.0097, 0.5951, 0.1003], ["C", "2a", 0.1721, 0.6419, 0.2894], ["C", "2a", 0.1755, 0.4069, 0.1405], ["C", "2a", 0.2652, 0.6967, 0.3753], ["C", "2a", 0.266, 0.4594, 0.2349], ["C", "2a", 0.309, 0.5, 0.063], ["C", "2a", 0.4497, 0.5667, 0.4085], ["C", "2a", 0.4511, 0.3326, 0.269], ["C", "2a", 0.4583, 0.885, 0.6449], ["H", "2a", 0.0338, 0.6426, 0.5448], ["H", "2a", 0.0303, 0.1228, 0.3398], ["H", "2a", 0.027, 0.739, 0.2636], ["H", "2a", 0.136, 0.3832, 0.6137], ["H", "2a", 0.1202, 0.2083, 0.1319], ["H", "2a", 0.3153, 0.7846, 0.6192], ["H", "2a", 0.3344, 0.3614, 0.0101], ["H", "2a", 0.4525, 0.61, 0.0834], ["H", "2a", 0.4798, 0.1089, 0.5244], ["O", "2a", 0.1667, 0.1681, 0.8842], ["O", "2a", 0.1297, 0.6752, 0.0326], ["O", "2a", 0.188, 0.8742, 0.4319], ["Br", "2a", 0.4121, 0.5847, 0.8019]], "relaxed_in": "r²SCAN+rVV10", "before_relaxation": {"source": "a measured one from the Crystallography Open Database", "space_group": "P2_1", "cell": {"a": 6.208, "b": 5.338, "c": 15.239, "beta": 95.72}, "sites": [["C", "2a", 0.0064, 0, 0.3995], ["C", "2a", 0.0292, 0.6512, 0.0985], ["C", "2a", 0.1785, 0.6515, 0.2871], ["C", "2a", 0.1858, 0.4517, 0.1371], ["C", "2a", 0.2662, 0.6861, 0.3737], ["C", "2a", 0.273, 0.4844, 0.2321], ["C", "2a", 0.3255, 0.5424, 0.0662], ["C", "2a", 0.4458, 0.5512, 0.4071], ["C", "2a", 0.4552, 0.3523, 0.2671], ["C", "2a", 0.4609, 0.8852, 0.6465], ["H", "2a", 0.031, 0.5995, 0.5515], ["H", "2a", 0.049, 0.1065, 0.3534], ["H", "2a", 0.049, 0.7495, 0.27], ["H", "2a", 0.121, 0.4035, 0.6235], ["H", "2a", 0.123, 0.2845, 0.127], ["H", "2a", 0.329, 0.7955, 0.624], ["H", "2a", 0.335, 0.4175, 0.019], ["H", "2a", 0.47, 0.6065, 0.087], ["H", "2a", 0.494, 0.0845, 0.5319], ["O", "2a", 0.1424, 0.2305, 0.8884], ["O", "2a", 0.1538, 0.7254, 0.0353], ["O", "2a", 0.1859, 0.8476, 0.4319], ["Br", "2a", 0.407, 0.6219, 0.8038]]}}, "notes_on_the_results": {"notes": ["DFT reaches this structure both by itself and after a learned potential has taken the relaxation's first steps. No distortion of lower symmetry was looked for, except any that an order of spins or orbitals brings, so the crystal may be unstable against one.", "The strongest bonds, judged by their lengths, form separate C₁₀H₉O₃Br groups, and the shortest contact between those is H–H at 2.14 Å. Between atoms other than H it is O–Br at 2.96 Å.", "No moments survive from a start with parallel spins.", "The band gap is indirect, from the zone-boundary point k = (0, 0.5, 0.5) to the zone-boundary point k = (0.5, 0, −0.5). The least direct gap lies at the zone-boundary point k = (0.5, 0, −0.5). Here k is in the reciprocal axes of the conventional cell."]}, "run_times": {"relaxation_and_ground_state": ["The learned potential PET-MAD, first guess at the structure, which DFT may not use (46 atoms): 26 s on 4 vCPUs (Intel Xeon).", "r²SCAN+rVV10 single point, 2 runs (46 atoms, 18 k-points, spin-polarised): 14 to 15 s each on 16 vCPUs (AMD EPYC).", "r²SCAN+rVV10 relaxation, 3 runs (46 atoms): from 21 s (80 k-points, 2 steps) to 34 s (18 k-points, 16 steps) on 16 vCPUs, summing to 82 s.", "r²SCAN+rVV10 single point with band energies, 2 runs (46 atoms, 24 k-points): 14 s (bands at 22 k-points) and 21 s (bands at 55 k-points) on 16 vCPUs (Intel Xeon).", "Together these used 41 vCPU-minutes."]}}